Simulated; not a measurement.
{"formula": "CoRu4Ir", "space_group": "Amm2", "property": "Mössbauer parameters", "of": {"nucleus": "193Ir"}, "method": {"name": "r²SCAN", "program": "dft", "known_error": "These runs use the DFT code's usual PAW data, as the ground state did."}, "notes": ["The hyperfine field rests on the calculated magnetic order, leaves out its orbital and dipolar parts, which can be as large, and isn't given as a value. It has hardly been tested at this nucleus, and may be several times off.", "Spin–orbit coupling is left out, which can move the gradients at and beside Ir. In our tests it moved some heavy elements' by next to nothing, and Bi's in Bi₂Se₃ by over half.", "The gradients are those of the magnetic state, whose order, uneven filling of the orbitals or slight distortion can give a site a gradient or an asymmetry that the structure's symmetry forbids.", "The remaining notes are on the crystal's structure and ground state.", "r²SCAN puts the magnetic metals Cr, Fe and Co too low in energy beside many of their compounds, so one that has been made can seem unstable, most of all where that element is among its competing phases.", "r²SCAN can give a metal moments that are too large, or that the real one lacks, and can choose the wrong order."], "structure": {"cell": {"a": 4.233, "b": 2.699, "c": 13.893}, "sites": [["Co", "2a", 0, 0, 0], ["Ru", "2a", 0, 0, 0.3354], ["Ru", "2a", 0, 0, 0.6641], ["Ru", "2b", 0.5, 0, 0.1074], ["Ru", "2b", 0.5, 0, 0.4485], ["Ir", "2b", 0.5, 0, 0.7786]], "relaxed_in": "r²SCAN", "starting_structure": "a calculated one from the Alexandria database"}, "values": {"sites": {"Ir": {"isomer_shift_mm_per_s": 1.04, "quadrupole_splitting_mm_per_s": -0.02, "contact_hyperfine_field_T": null}}}, "ground_state": {"method": "r²SCAN", "program": "dft", "energy_above_hull_meV_per_atom": 87, "magnetic_order": "antiferromagnetic"}, "notes_on_the_results": {"notes": ["The parameters are for atoms at rest. Velocities are for the γ ray of 73 keV. The splitting has the sign of eQVzz, for the ground level's tabulated quadrupole moment Q of +751 mb (Stone, IAEA, INDC(NDS)-0833, 2021).", "At Ir, a coarser mesh of k-points changes the quadrupole splitting by 0.02 mm/s.", "So its gradient, in 10²¹ V/m², isn't given as a value: Vzz = −0.090 along b (towards a neighbouring Ir) and η = 0.97.", "At Ir the calculation gives a contact hyperfine field of zero.", "By Löwdin's projections in the DFT code, Ir's d orbitals hold 7.82 electrons, and dxy + dx²−y² − (dxz + dyz)/2 − dz² is +0.01, with z along the axis of Vzz. These counts move charge from anions to cations, so they compare only between sites with like neighbours, and to about 0.03 electron. A positive imbalance makes Vzz more positive, but uneven p orbitals, which aren't counted, often outweigh it.", "The isomer shift is against Ir metal, from the density at the nucleus by a straight line that is fitted to the measured shifts of 7 sites. So few sites make the known error itself unsure, and five of them are complex ions, which we calculated in salts of our own choice."]}, "run_times": {"this_property": ["r²SCAN single point with electric field gradients (12 atoms, 1,152 k-points, spin-polarised): 5.9 min on 16 vCPUs (Intel Xeon).", "r²SCAN single point with electric field gradients on a coarser k-mesh as a check (12 atoms, 540 k-points, spin-polarised): 8.7 min on 4 vCPUs (Intel Xeon).", "r²SCAN single point (12 atoms, 540 k-points, spin-polarised): 88 s on 16 vCPUs (Intel Xeon).", "Together these used 2.6 vCPU-hours."]}}